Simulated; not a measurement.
{"subject": "3C-SiC with Sn on 0.926% of the Si sites (4.5×10²⁰ cm⁻³)", "series": ["Dopants on 0.926% of the Si sites of 3C-SiC (4.5×10²⁰ cm⁻³)", "Sn on Si in 3C-SiC"], "host": {"name": "3C-SiC", "space_group": "F-43m", "conventional_vectors_ang": {"a": [4.357, 0.0, 0.0], "b": [0.0, 0.0, 4.357], "c": [0.0, -4.357, 0.0]}, "about": "Its lattice was relaxed beforehand in our DFT code, with r²SCAN.", "conduction_edge_at": "X", "valence_edge_at": "Γ"}, "cell": {"about": "One neutral dopant in a periodic cell with the undoped lattice, so the dopants form an ordered array, all of them substitutional, with no pairs, clusters or compensating defects. It doesn't show whether so much can be dissolved, or how much of it would be active in a real sample. In particular, one neutral dopant can't form a negative DX centre by taking another's electron.", "formula": "Si107C108Sn", "nearest_dopants_apart_ang": 13.1, "vectors_ang": [[13.07, 0.0, 0.0], [0.0, 13.07, 0.0], [0.0, 0.0, 13.07]]}, "structure": {"method": "r²SCAN in VASP 6.6.1 (our patched build), on a k-mesh of 3×3×3, through Γ, with our own optimiser. PBEsol first relaxed 6 starts with no symmetry in a cell of 64 atoms: the dopant on its site, with its neighbours moved out or in, with a bond broken in either of two ways, and shaken. r²SCAN then relaxed the lowest few there, each with the symmetry that it nearly had, and the best once more with no symmetry and a bond stretched. The lowest, and up to three others that might be lower at this concentration, were then relaxed in this cell. A form with less symmetry is taken only if it's lower by about 0.03 eV. In r²SCAN, a dopant whose valence differs from the replaced atom's began with a moment, and unless one is given lost it, or was lower without it. A hybrid's own relaxation, which wasn't run, might trap a carrier that this leaves free.", "site": "Si site, beside 4 C", "point_group": "-43m", "keeps_the_site's_symmetry": true, "dopant's_move_ang": 0.0, "bonds_ang": ["C 2.090", "C 2.090", "C 2.090", "C 2.090"], "the_replaced_atom's_bonds_ang": ["C 1.887", "C 1.887", "C 1.887", "C 1.887"], "atoms_near_the_dopant_ang": ["Sn 0.000 0.000 0.000", "C 1.207 -1.207 -1.207", "C 1.207 1.207 1.207", "C -1.207 -1.207 1.207", "C -1.207 1.207 -1.207", "Si 0.011 2.212 2.212", "Si -0.011 2.213 -2.213", "Si -0.011 -2.213 2.213", "Si 0.011 -2.213 -2.213", "Si 2.212 0.011 2.212", "Si 2.212 -0.011 -2.213", "Si 2.212 2.212 0.011", "Si 2.213 -2.213 -0.011", "Si -2.213 -0.011 2.213", "Si -2.213 0.011 -2.213", "Si -2.213 2.213 -0.011", "Si -2.213 -2.213 0.011", "C 1.090 -1.090 3.268", "C 1.090 1.090 -3.268", "C 1.090 3.268 -1.090", "C 1.090 -3.268 1.090", "C 3.268 -1.090 1.090", "C 3.268 1.090 -1.090", "C -3.268 -1.090 -1.090", "C -3.268 1.090 1.090", "C -1.090 -1.090 -3.268", "C -1.090 1.090 3.268", "C -1.090 3.268 1.090", "C -1.090 -3.268 -1.090"]}, "lattice_strain": {"method": "r²SCAN in VASP 6.6.1 (our patched build): the doped cell's stress, less the undoped cell's and corrected for the plane waves' cutoff and the forces left on its atoms, over the host's stiffness. This is the strain that would free the cell, to first order, averaged over the dopant's orientations. It includes the free carriers' own effect. The bands below are at the undoped lattice, and the gap's further change is the undoped host's under this strain, in r²SCAN.", "known_error": "Against measured lattices, for 17 dopants in Si, Ge, diamond, GaAs, GaSb and two oxides, the median error in the strain over the dopants' density was 0.25 Å³, or 9%, with every sign right, which passed our check. In those oxides, Nb's in SrTiO₃ was 1% too large, and Sn's in In₂O₃ 37% too small. It has no layered host.", "mean_linear_strain_percent": 0.145, "linear_strain_over_the_dopants'_density_ang3": 3.24, "gap's_further_change_eV": 0.003}, "bands": {"method": "Each method is a self-consistent run in VASP 6.6.1 (our patched build) on the structure above, with a Gaussian smearing of 0.08 eV and no spin–orbit coupling. Our own script unfolds its orbitals by projecting them on the host's Bloch states. A doped cell's band edge is where most of the weight of the host's edge state has gone, so the dopant's own states may lie in the gap beyond it. Where the dopant splits degenerate states, an edge or valley is the mean of those that fold onto one k-point of the cell. Changes are from the same cell with no dopant, and an edge's own shift is against the mean potential at the cores of the host's atoms beyond the dopant's neighbours. A share on an atom is that of the weight within all the atoms' spheres. Carriers count as free where over half of their orbital (or 35%, if that gives a whole number of them) lies on the host's few states nearest the edge, or nearly all on its nearest dozen, and the edge itself holds some. Two filled orbitals that share one such state evenly count as one. The plane waves reach 430 eV, with the PAW files C_GW, Si_GW and Sn_d.", "known_error": "For 11 isovalent dopants in tetrahedral hosts and In₂O₃, HSE06's change of gap, with the lattice free, always had the measured sign, and a median error of 0.02 eV, or 18% (15 to 34% in the meta-GGAs). It missed our check on the differences between one host's dopants. In our tests on F in ZnO and Al in Si, a cutoff of 620 eV with finer grids moved the meta-GGAs' change of gap, Fermi level and mass by at most 1%. For Al in 54 atoms of Si, a finer k-mesh moved HSE06's by 3%, 1% and under 1%. The array's shape matters. For 147 dopants in two shapes of cell, scaled to one concentration, r²SCAN's change of gap differed by a median of 0.012 eV (28% of it), and for one in ten by over 0.04 eV, or more than its own size.", "r²SCAN, a meta-GGA": {"k_mesh": "4×4×4, shifted off Γ", "spin": "It was run without spin.", "outcome": "It gives no free carriers.", "undoped_gap_eV": 1.72, "gap_change_eV": 0.001, "conduction_edge": {"shift_eV": 0.005, "weight_kept_percent": 99, "on_the_dopant_percent": 1.3}, "valence_edge": {"shift_eV": 0.004, "weight_kept_percent": 98, "on_the_dopant_percent": 0.9}, "gap_between_the_cell's_filled_and_empty_bands_at_the_k_points_run_eV": 1.721, "conduction_band_at_the_level_that_one_electron_for_each_dopant_would_reach": {"slope_over_the_undoped_band's": 1.0, "at_each_pair_of_k_points": [1.0, 1.0], "with_only_the_seven_nearest_put_down_to_the_array": 1.0, "with_the_array's_own_slowing": 0.99, "weight_kept_percent": 99, "on_the_dopant_percent": 1.1, "mostly_in_its_shell": "d", "on_the_replaced_atom_when_undoped_percent": 0.6}}, "TASK, a meta-GGA made for band gaps": {"k_mesh": "4×4×4, shifted off Γ", "spin": "It was run without spin.", "outcome": "It gives no free carriers.", "undoped_gap_eV": 1.99, "gap_change_eV": 0.0, "conduction_edge": {"shift_eV": 0.006, "weight_kept_percent": 99, "on_the_dopant_percent": 1.3}, "valence_edge": {"shift_eV": 0.005, "weight_kept_percent": 98, "on_the_dopant_percent": 0.9}, "gap_between_the_cell's_filled_and_empty_bands_at_the_k_points_run_eV": 1.99, "conduction_band_at_the_level_that_one_electron_for_each_dopant_would_reach": {"slope_over_the_undoped_band's": 1.0, "at_each_pair_of_k_points": [1.0, 1.0], "with_only_the_seven_nearest_put_down_to_the_array": 1.0, "with_the_array's_own_slowing": 0.99, "weight_kept_percent": 99, "on_the_dopant_percent": 1.1, "mostly_in_its_shell": "d", "on_the_replaced_atom_when_undoped_percent": 0.6}}, "LAK, a meta-GGA made for gaps and bonding": {"k_mesh": "4×4×4, shifted off Γ", "spin": "It was run without spin.", "outcome": "It gives no free carriers.", "undoped_gap_eV": 2.135, "gap_change_eV": -0.006, "conduction_edge": {"shift_eV": 0.001, "weight_kept_percent": 99, "on_the_dopant_percent": 1.3}, "valence_edge": {"shift_eV": 0.007, "weight_kept_percent": 97, "on_the_dopant_percent": 1.1}, "gap_between_the_cell's_filled_and_empty_bands_at_the_k_points_run_eV": 2.128, "conduction_band_at_the_level_that_one_electron_for_each_dopant_would_reach": {"slope_over_the_undoped_band's": 1.0, "at_each_pair_of_k_points": [1.0, 1.0], "with_only_the_seven_nearest_put_down_to_the_array": 1.0, "with_the_array's_own_slowing": 0.99, "weight_kept_percent": 99, "on_the_dopant_percent": 1.1, "mostly_in_its_shell": "d", "on_the_replaced_atom_when_undoped_percent": 0.7}}, "no_result": {"HSE06": "It wasn't run in this cell."}, "agreement": "The methods agree on the number of free carriers. At the undoped lattice the gap changes by no more than 0.01 eV in r²SCAN, TASK and LAK."}, "run_times": ["PBEsol relaxation of a doped cell in VASP, 6 runs (64 atoms): 137 to 469 s each on 8 vCPUs (AMD EPYC).", "r²SCAN relaxation of a doped cell in VASP (64 atoms): 397 s on 8 vCPUs (AMD EPYC).", "r²SCAN relaxation of a doped cell in VASP (64 atoms): 1,295 s on 16 vCPUs (AMD EPYC).", "r²SCAN relaxation of a doped cell in VASP, 2 runs (216 atoms): 1,425 to 2,341 s each on 32 vCPUs (AMD EPYC).", "r²SCAN stress of the doped cell in VASP (216 atoms): 1,200 s on 32 vCPUs (AMD EPYC).", "r²SCAN stress of the undoped cell in VASP (216 atoms): 1,620 s on 32 vCPUs (AMD EPYC).", "r²SCAN bands of the doped cell in VASP (216 atoms): 1,415 s on 32 vCPUs (Intel Xeon).", "r²SCAN bands of the undoped cell in VASP (216 atoms): 1,321 s on 32 vCPUs (AMD EPYC).", "TASK bands of the doped cell in VASP (216 atoms): 1,283 s on 32 vCPUs (AMD EPYC).", "TASK bands of the undoped cell in VASP (216 atoms): 814 s on 32 vCPUs (AMD EPYC).", "LAK bands of the doped cell in VASP (216 atoms): 1,001 s on 32 vCPUs (Intel Xeon).", "LAK bands of the undoped cell in VASP (216 atoms): 1,505 s on 32 vCPUs (AMD EPYC)."]}